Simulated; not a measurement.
{"formula": "Zn4TeSe2S", "space_group": "I-42m", "property": "elastic stiffness", "method": {"name": "r²SCAN, from the stresses under strains of about 1% with the atoms relaxed, at 0 K", "program": "dft", "known_error": "In our tests of r²SCAN on semiconductors and insulators without moments, the bulk modulus was typically 6% from the measured one (167 crystals), and the shear modulus 4%, mostly too high (57)."}, "notes": ["The constants are the independent ones, in Voigt's notation, with x along a and y in the plane of a and b.", "The first three moduli are a polycrystal's, as Hill's means of Reuss's and Voigt's bounds, and they give the sound speeds and the Debye temperature. The hydrostatic bulk modulus is a single crystal's, in the limit of zero pressure. The minimum conductivity is Cahill's estimate of what vibrations alone would carry in the same solid fully disordered, at high temperature, and isn't the crystal's.", "An elastically stable crystal can still have unstable vibrations.", "The values leave out spin–orbit coupling.", "The remaining notes are on the crystal's structure and ground state.", "The gap in r²SCAN is typically 20 to 30% too narrow, by our tests.", "With spin–orbit coupling a gap in r²SCAN is usually too narrow, so it needn't be nearer the real one than the gap without."], "values": {"bulk_modulus_GPa": 63.4, "shear_modulus_GPa": 30.0, "young_modulus_GPa": 77.8, "poisson_ratio": 0.3, "elastically_stable": true, "elastic_constants_GPa": {"C11": 88.5, "C12": 50.6, "C13": 51.1, "C33": 88.3, "C44": 41.6, "C66": 40.5}, "density_g_per_cm3": 5.17, "hydrostatic_bulk_modulus_GPa": 63.4, "bulk_modulus_bounds_GPa": [63.4, 63.4], "shear_modulus_bounds_GPa": [27.8, 32.2], "universal_anisotropy_index": 0.8, "bulk_over_shear_modulus": 2.11, "young_moduli_along_x_y_z_GPa": [51.4, 51.4, 50.8], "linear_compressibilities_along_x_y_z_per_TPa": [5.27, 5.27, 5.23], "longitudinal_sound_speed_km_per_s": 4.47, "transverse_sound_speed_km_per_s": 2.41, "mean_sound_speed_km_per_s": 2.69, "debye_temperature_K": 281, "minimum_lattice_thermal_conductivity_W_per_m_K": 0.63}, "structure": {"cell": {"a": 5.711, "c": 11.396}, "sites": [["Zn", "8i", 0.2302, 0.2302, 0.3737], ["Te", "2a", 0, 0, 0], ["Se", "4d", 0, 0.5, 0.25], ["S", "2b", 0, 0, 0.5]], "relaxed_in": "r²SCAN", "starting_structure": "a calculated one from the Alexandria database"}, "ground_state": {"method": "r²SCAN", "program": "dft", "energy_above_hull_meV_per_atom": 22, "magnetic_order": "none"}, "run_times": {"this_property": ["r²SCAN relaxation in a fixed cell for the elastic constants, 2 runs (8 atoms, 5×5×5 k-mesh, 5 steps): 17 to 18 s each on 16 vCPUs (AMD EPYC).", "r²SCAN relaxation in a fixed cell for the elastic constants, 2 runs (8 atoms, 5×5×5 k-mesh, 4 steps): 29 to 36 s each on 4 vCPUs (AMD EPYC).", "Together these used 14 vCPU-minutes."]}}